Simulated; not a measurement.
{"formula": "Ho5Pt4", "space_group": "Pnma", "property": "orbital make-up of the electronic states", "method": {"name": "r²SCAN, with Löwdin's projections of the states", "program": "our DFT code", "known_error": "In our tests on 61 crystals, our DFT code and VASP agreed within 0.05 eV on a centre and 1 point on a share nine times in ten, but another choice of orbitals often changes a share by 10 to 60% of itself, and typically moves a centre by 0.1 eV, or by 0.3 for an early metal's d and 0.7 for a metal's p."}, "notes": ["Our DFT code projects the states on free atoms' orbitals, made orthogonal by Löwdin's method, and our own script averages over energy, so counts and shares are approximate.", "A shell's centre is the mean energy of the middle 80% of its filled states, over all its element's atoms, and its marks are the means around their 10% and 90% points. Its count includes its share of the bonds, so a formally empty shell has one too.", "Energies are from the Fermi level, and states are counted down to −12 eV, or −17 for Ho 5d. A shell may have gaps between its marks, so its centre is a mean and needn't be a level. Weight in a distant band can pull a mark far out, and the centre too.", "Densities of states are of both spins, and are converged to about 5%, except beside narrow peaks and in dips. Those at the Fermi level are averaged over about 0.1 eV, so beside a steep edge they take in its tail.", "The rest of the states lies in shells that aren't named, such as most elements' outer s, or in no orbital, as between the atoms. Most metals' empty p shells aren't projected on, so their neighbours' counts and shares take in part of that weight.", "The d shell of Ho is wide enough to take in part of the neighbours' states, so its weight in the filled states and at the Fermi level can be too high.", "These states are calculated without spin–orbit coupling, which would split Pt 5d.", "The remaining notes are on the crystal's structure and ground state.", "Ho is calculated as trivalent, with its 4f electrons held in the core, so their moment and levels are left out. Its PAW file is pslibrary's, regenerated with an added f projector that was set by agreement with VASP."], "structure": {"cell": {"a": 7.433, "b": 14.439, "c": 7.512}, "sites": [["Ho", "4c", 0.1829, 0.25, 0.0112], ["Ho", "8d", 0.0009, 0.5932, 0.6804], ["Ho", "8d", 0.1557, 0.6222, 0.1664], ["Pt", "4c", 0.0481, 0.25, 0.6134], ["Pt", "4c", 0.3167, 0.25, 0.3579], ["Pt", "8d", 0.1851, 0.0413, 0.9665]], "relaxed_in": "r²SCAN", "starting_structure": "a calculated one from the Materials Project"}, "values": {"filled_shells": {"Ho 5d": {"electrons_per_atom": 2.0, "centre_eV": -2.87, "lower_mark_eV": -4.9, "upper_mark_eV": -0.3}, "Pt 5d": {"electrons_per_atom": 9.0, "centre_eV": -3.74, "lower_mark_eV": -4.7, "upper_mark_eV": -2.7}}, "states_at_the_fermi_level_per_eV_per_atom": 0.64, "mean_states_per_eV_per_atom_in_ranges_from_the_fermi_level": {"−1.5 to 0 eV": 0.4, "−0.3 to 0 eV": 0.59, "0 to 0.3 eV": 0.72, "0 to 1.5 eV": 0.92}, "shares_at_the_fermi_level_percent": {"Ho 5d": 66, "Pt 5d": 9, "the rest": 25}, "states_at_the_fermi_level_per_eV_per_atom_of_its_element": {"Ho 5d": 0.77, "Pt 5d": 0.13}}, "ground_state": {"method": "r²SCAN", "program": "our DFT code", "energy_above_hull_meV_per_atom": 6, "magnetic_order_without_4f_moments": "none"}, "notes_on_the_results": {"notes": ["Within 1.5 eV of the Fermi level the density of states, per eV and atom and averaged over about 0.1 eV, is highest (1.10) at +0.80 eV. Within 1.5 eV of the Fermi level it is lowest (0.22) at −1.35 eV."]}, "run_times": {"this_property": ["Our DFT code, r²SCAN single point with density of states (36 atoms, 75 k-points, 405-point k-mesh for the density of states): 3.4 min on 16 vCPUs (AMD EPYC)."]}}